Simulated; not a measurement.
{"formula": "CaCu3Ga5", "space_group": "Cmcm", "property": "optical response and colour of a metal", "method": {"name": "r²SCAN", "program": "dft", "known_error": "In our tests on 21 metals, its reflectance near 633 nm missed the measured one by 4 percentage points in the median, but by 19 to 28 in copper, TiN and AuAl₂, and in an earlier test by 38 in VN."}, "notes": ["The spectrum is that of independent particles, without local fields or spin–orbit coupling. The free electrons' damping isn't calculated, but taken as 0.1 eV. The transitions between bands are smeared by 0.1 eV, and their lifetimes, which would smooth peaks and dips, are left out.", "A reflectance is a flat surface's at normal incidence, and the colour is that of its mirror reflection in daylight. They and ε are means over polarisations. The film is free-standing and has that mean ε, and the sunlight is AM1.5G. The sphere is far smaller than the wavelength, and a value for a range is a mean over photon energy.", "r²SCAN puts the filled d bands of Cu too high, so any transitions from them begin too low, in a true metal by some tenths of an eV.", "The lowest plasmon is taken as the first energy at which ε₁ rises through zero with an ε₂ under 2, or under 5 if that zero is sharp. The strongest peak of energy loss can lie far higher. Over 8 eV ε₁ often grazes zero, so the plasmon can be many eV wide, and another zero could have counted. Its energy hasn't been tested against measurement."], "structure": {"cell": {"a": 3.935, "b": 12.31, "c": 12.693}, "sites": [["Ca", "4c", 0, 0.1561, 0.25], ["Cu", "4c", 0, 0.8677, 0.25], ["Cu", "8f", 0, 0.3905, 0.5419], ["Ga", "4a", 0, 0, 0], ["Ga", "8f", 0, 0.2007, 0.57], ["Ga", "8f", 0, 0.4459, 0.1524]], "relaxed_in": "r²SCAN", "starting_structure": "a calculated one from the Alexandria database"}, "values": {"unscreened_plasma_energy_of_free_electrons_eV": 4.54, "least_unscreened_plasma_energy_over_polarisations_eV": 4.06, "polarisation_of_plasmon_and_onset": "along a", "lowest_plasmon_eV": 13.7, "interband_onset_eV": null, "reflectance_percent": {"450 nm": 65, "550 nm": 65, "633 nm": 66, "650 nm": 66}, "permittivity_at_633_nm": {"ε1": -9.3, "ε2": 30}, "interband_ε2": {"0.5 eV": 74, "0.75 eV": 53, "1 eV": 50, "1.25 eV": 39, "1.5 eV": 37, "2 eV": 29, "3 eV": 16, "5 eV": 5.6}, "plasmonic_quality_−ε1/ε2_at_633_nm": 0.31, "colour_CIELAB": {"L*": 84, "a*": 1, "b*": -1, "C*": 1}, "sunlight_absorbed_by_an_opaque_piece_percent": 33, "daylight_through_a_10_nm_film_percent": 15, "width_of_hyperbolic_range_eV": 0.0, "absorption_of_a_small_sphere_in_water_um2_per_um3": {"400 to 700 nm": 11, "700 to 1350 nm": 3.6}, "mean_interband_ε2_from_800_to_2500_nm": 48}, "ground_state": {"method": "r²SCAN", "program": "dft", "energy_above_hull_meV_per_atom": 89, "magnetic_order": "none"}, "notes_on_the_results": {"notes": ["The free electrons' plasma energy is 4.54 eV (5.1 along a, 4.4 along b and 4.1 along c). The plasmon is given for light polarised along a, where the crystal conducts best. With the transitions between bands, the lowest plasmon lies at 13.70 eV, where that polarisation's ε₁ rises through zero and ε₂, with the free electrons' part, is 0.42.", "For light polarised along a, the ε₂ of the transitions between bands is already over 1 at 0.3 eV, the lowest energy that is looked at, so no onset is given. A clear window, in which it stays under 1 just above the plasmon, is looked for only where the plasmon lies under 5 eV.", "At 633 nm, depending on the polarisation, it reflects 63% along a, 65% along b and 69% along c, a contrast of 6 points.", "The absorption of a small sphere of it in water has no strong, clear peak between 0.5 and 5 eV, but rises to 92 μm² per μm³ by 5 eV. The sphere's plasmon needs ε₁ near −3.5 and a small ε₂.", "From 0.68 eV to 1.18 eV, ε₁ is negative for one polarisation and positive for another, and that is the widest of several such stretches. But to count as hyperbolic it has to be larger in size than ε₂ in both, and no such range is 0.05 eV wide. Within that stretch it comes nearest at 0.84 eV, where ε is −24 + 53i along a, 14 + 48i along b and −15 + 63i along c."]}, "run_times": {"this_property": ["r²SCAN single point with independent-particle optics (18 atoms, 192 k-points, 235 bands, k·p interpolation between the k-points): 62 s on 16 vCPUs (AMD EPYC)."]}}